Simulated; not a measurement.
{"material": "amorphous SiO₂/largely crystalline HfO₂ with an oxide layer of 50% Be and 50% P", "family": "dipole layers between amorphous silica and largely crystalline hafnia", "design": {"dopant": "Be", "codopant": "P", "share": 50}, "added_cations_1e14_per_cm2": {"Be": 3.63, "P": 3.63}, "method": "Learned potentials made this structure. NEP89 quenched the two films, and PET-MAD relaxed them, and then, with every mass set to 25 u, melted the middle of the stack at 5000 K, held it at 3200 K for 4.5 ps, cooled it to 1400 K in 9 ps and then to 100 K, and relaxed it. r²SCAN at 500 eV (PAW, Γ point, dipole correction) then relaxed it for up to 12 steps, towards 0.12 eV/Å. Atoms tagged 0 stayed where the potentials put them, and those tagged 2 moved as one body. The undoped stacks' and crystalline oxides' values were calculated beforehand in the DFT code, with the same PAW files. A threshold shift is the vacuum step of a blank, which is the same stack with a layer of HfO₂, less this stack's. In trials with P alone, no chain of bonds joined the silica to the hafnia in 3 of 16 cells. The shift of such a cell is that of two separate faces with the oxide between them, and not of a bonded gate stack.", "check_against_measurements": "This method missed its check: for six elements, differences between mean shifts were 0.32 V off, where 0.25 was allowed and predicting no change gives 0.44. That supports a large change's direction, and not its size. The other quantities are unchecked. No measured shift was compared for Be. No measured shift was compared for P.", "limits": "There is no silicon channel, gate metal or fixed charge, and the layer was put at the interface by hand. The potentials have no explicit long-range electrostatics. PET-MAD's energies favour large dipoles more than r²SCAN's do, so it probably exaggerates differences between layers. The slab's free faces can set its gap. The melt's height is fixed by an assumed volume for each oxide, which the added thickness mostly repeats.", "note": "This is one small glass. Its step scatters from glass to glass by 0.6 to 1.2 V, depending on the layer, so only the mean of many is a prediction. A state's shares are as the DFT code divides it among the atoms, and another division would give other shares.", "zero_of_the_shifts": "The blank only adds HfO₂ to HfO₂, which should shift nothing, yet its vacuum step lies 0.26 ± 0.05 V from that of the stack with no layer, for an unknown cause. So the zero of these shifts is unsure by about that much, and those from the blank were mostly more negative than the measured ones. This layer's mean shift is negative from the blank and positive from the stack with no layer, so the calculation doesn't show which way it moves a threshold.", "threshold_shift_of_all_cells_V": {"mean": -0.254, "standard_error": 0.106, "cells": 126, "mean_from_the_stack_with_no_layer": 0.026}, "r2SCAN": {"vacuum_step_hafnia_less_silica_eV": -2.611, "slab_gap_eV": 3.69, "highest_filled_state_shares": {"O": 0.95, "Si": 0.03, "Hf": 0.01, "P": 0.0, "Be": 0.02}, "lowest_empty_state_shares": {"O": 0.37, "Si": 0.0, "Hf": 0.63, "P": 0.0, "Be": 0.0}, "threshold_shift_V": 0.834, "largest_force_left_eV_per_angstrom": 0.105, "dopants": {"Be": {"effective_coordination_number": 2.89, "oxygen_bond_angstrom": 1.537, "share_of_its_oxygens_on_Si": 0.45, "share_of_its_oxygens_on_Hf": 0.36}, "P": {"effective_coordination_number": 3.92, "oxygen_bond_angstrom": 1.539, "share_of_its_oxygens_on_Si": 0.25, "share_of_its_oxygens_on_Hf": 0.56}}, "Si_O_Si_bridges": 39, "oxygens_on_one_Si": 18, "O_O_bonds": 0}, "structure_from_the_learned_potentials": {"cell_angstrom": [10.5, 10.5, 29.0], "elements": "O O Si O Si Si Si O O O O Si O O O O O O O Si O Si O Si O Si Si O O Si O Si O O O O O Si O O Si O Si Si O O Si O O O O Si Si O O O Si O Si O O O O O O O O Si O Si Si O O O O O Hf O O Hf Hf Hf O O Hf O O O O O Hf O O Hf Hf Hf Hf O O O O O Hf O Hf O O O Hf O O O O O O O Hf Hf Hf Hf Hf O Hf Hf O O O O O O Hf O O Hf O O O Hf O O Hf O O O O O O P O O O O O Be P Be P O Be O P O O Be O O", "tags": "1010111001001001011010101001001001000011101110100000010011100111011000101121211111112112222112121211112112212112222211111121211111112111122111111111111111111111111111", "positions_angstrom": [[1.583, 1.955, 12.696], [4.858, 1.587, 7.482], [4.04, 7.595, 9.976], [4.294, 5.002, 6.56], [9.537, 3.051, 16.006], [2.716, 2.183, 13.858], [0.743, 0.628, 12.248], [9.667, 4.363, 5.965], [8.791, 8.791, 8.108], [9.473, 5.8, 16.998], [9.619, 6.216, 7.628], [8.195, 3.984, 6.586], [4.036, 6.178, 10.74], [8.882, 0.385, 5.013], [7.023, 5.058, 6.229], [8.65, 4.312, 15.219], [2.601, 3.229, 5.749], [2.951, 3.746, 14.289], [5.891, 3.621, 9.507], [2.325, 1.642, 5.85], [7.952, 6.759, 15.188], [7.65, 1.052, 5.859], [3.976, 1.644, 9.888], [9.894, 7.629, 8.364], [7.321, 10.034, 11.458], [5.708, 5.776, 6.817], [1.197, 8.036, 6.089], [9.541, 5.802, 12.135], [0.794, 8.129, 7.686], [0.125, 5.529, 6.534], [2.834, 8.392, 10.791], [8.999, 10.402, 8.114], [2.305, 1.253, 7.453], [4.063, 5.74, 16.122], [0.942, 1.291, 5.107], [7.701, 0.554, 7.411], [5.988, 5.991, 8.405], [3.509, 1.893, 8.359], [7.814, 7.578, 11.212], [5.41, 8.449, 10.316], [5.063, 2.699, 10.598], [0.524, 9.231, 5.236], [6.607, 8.582, 11.381], [1.684, 8.9, 11.785], [1.616, 5.376, 12.692], [8.339, 3.732, 8.182], [0.337, 6.274, 12.971], [3.242, 3.494, 8.369], [4.696, 9.592, 6.925], [5.389, 7.23, 6.156], [7.774, 2.646, 5.806], [4.857, 0.524, 6.224], [4.173, 8.086, 6.833], [7.951, 5.268, 10.175], [3.883, 7.493, 8.327], [3.593, 0.827, 5.24], [7.029, 4.637, 9.028], [9.66, 0.703, 12.27], [8.837, 6.426, 10.828], [1.544, 5.079, 7.194], [6.196, 0.616, 5.326], [1.626, 9.931, 13.208], [6.201, 1.914, 11.347], [9.966, 7.173, 9.919], [0.556, 6.672, 5.468], [9.137, 0.365, 9.623], [4.174, 3.632, 11.587], [10.387, 0.167, 5.593], [2.803, 8.039, 5.972], [2.924, 4.26, 6.964], [8.757, 0.055, 15.924], [10.269, 0.291, 7.204], [5.005, 2.837, 20.731], [8.487, 1.13, 21.212], [6.066, 4.592, 22.163], [5.625, 7.581, 17.954], [1.791, 6.339, 23.14], [4.923, 6.349, 20.765], [5.659, 1.012, 18.172], [2.462, 4.21, 16.323], [3.66, 7.592, 17.128], [3.908, 1.177, 17.302], [6.492, 0.668, 13.628], [8.532, 8.096, 20.952], [9.476, 1.09, 22.918], [7.349, 10.203, 19.63], [2.577, 8.018, 19.029], [6.064, 1.092, 22.17], [8.262, 2.84, 23.264], [3.121, 8.09, 23.101], [6.954, 6.344, 21.545], [0.278, 1.23, 19.461], [7.248, 6.043, 19.557], [1.792, 9.836, 23.143], [4.007, 8.078, 21.286], [6.955, 2.841, 21.545], [1.603, 2.817, 19.47], [8.26, 6.334, 23.26], [4.353, 9.568, 17.34], [0.258, 4.344, 19.365], [8.187, 8.175, 18.356], [2.478, 9.754, 21.227], [9.478, 4.59, 22.905], [2.357, 1.282, 15.173], [5.623, 4.533, 15.827], [3.117, 1.088, 23.091], [0.04, 2.832, 22.201], [3.677, 7.324, 13.336], [6.955, 9.842, 21.548], [8.551, 4.696, 21.152], [2.43, 6.495, 21.238], [8.26, 9.836, 23.27], [0.039, 6.338, 22.204], [0.038, 9.836, 22.213], [6.064, 8.092, 22.172], [0.752, 4.585, 23.977], [4.069, 4.566, 21.277], [4.089, 1.075, 21.262], [6.399, 9.668, 17.839], [8.699, 4.714, 18.887], [3.576, 5.26, 12.439], [2.246, 2.697, 17.646], [9.477, 8.09, 22.913], [1.522, 6.07, 19.347], [3.119, 4.592, 23.089], [1.864, 10.407, 17.357], [3.052, 1.033, 19.413], [9.934, 6.685, 19.419], [7.683, 2.984, 19.607], [2.01, 5.935, 17.448], [1.532, 9.911, 15.409], [4.963, 9.786, 20.72], [0.751, 1.09, 23.987], [8.734, 1.323, 19.148], [5.518, 7.791, 15.175], [5.424, 5.721, 13.702], [2.475, 8.267, 15.703], [1.79, 2.837, 23.138], [0.75, 8.084, 23.985], [6.773, 5.068, 17.35], [1.64, 9.982, 19.251], [0.551, 3.549, 15.798], [4.356, 3.247, 16.65], [2.547, 2.743, 21.306], [10.316, 6.194, 14.581], [6.018, 8.153, 12.873], [0.718, 7.768, 12.436], [9.195, 8.043, 19.447], [9.03, 1.606, 15.377], [7.437, 9.506, 15.789], [8.431, 0.29, 17.492], [5.046, 0.856, 15.586], [2.872, 4.57, 19.599], [6.655, 0.78, 12.124], [5.469, 1.544, 14.312], [6.481, 6.337, 18.237], [9.106, 5.807, 15.532], [6.003, 2.963, 14.542], [7.102, 8.062, 15.331], [1.11, 10.189, 10.946], [5.116, 7.263, 13.786], [10.071, 9.72, 15.526], [10.274, 9.123, 19.433], [8.811, 0.189, 11.052], [9.116, 3.004, 17.601], [4.188, 1.603, 13.385]]}, "structure_after_r2SCAN": {"cell_angstrom": [10.5, 10.5, 29.0], "elements": "O O Si O Si Si Si O O O O Si O O O O O O O Si O Si O Si O Si Si O O Si O Si O O O O O Si O O Si O Si Si O O Si O O O O Si Si O O O Si O Si O O O O O O O O Si O Si Si O O O O O Hf O O Hf Hf Hf O O Hf O O O O O Hf O O Hf Hf Hf Hf O O O O O Hf O Hf O O O Hf O O O O O O O Hf Hf Hf Hf Hf O Hf Hf O O O O O O Hf O O Hf O O O Hf O O Hf O O O O O O P O O O O O Be P Be P O Be O P O O Be O O", "tags": "1010111001001001011010101001001001000011101110100000010011100111011000101121211111112112222112121211112112212112222211111121211111112111122111111111111111111111111111", "positions_angstrom": [[1.728, 2.003, 12.574], [4.858, 1.587, 7.482], [4.143, 7.631, 9.942], [4.294, 5.002, 6.56], [9.568, 3.199, 15.818], [2.856, 2.253, 13.734], [0.867, 0.687, 12.133], [9.667, 4.363, 5.965], [8.791, 8.791, 8.108], [9.512, 5.946, 16.849], [9.619, 6.216, 7.628], [8.195, 3.984, 6.586], [4.179, 6.225, 10.717], [8.882, 0.385, 5.013], [7.023, 5.058, 6.229], [8.716, 4.474, 15.039], [2.601, 3.229, 5.749], [3.056, 3.828, 14.148], [5.89, 3.621, 9.447], [2.325, 1.642, 5.85], [8.084, 6.927, 14.979], [7.65, 1.052, 5.859], [3.967, 1.642, 9.888], [9.894, 7.629, 8.364], [7.425, 10.054, 11.446], [5.708, 5.776, 6.817], [1.197, 8.036, 6.089], [9.604, 5.806, 12.101], [0.794, 8.129, 7.686], [0.125, 5.529, 6.534], [2.961, 8.438, 10.771], [8.999, 10.402, 8.114], [2.305, 1.253, 7.453], [4.072, 5.876, 15.971], [0.942, 1.291, 5.107], [7.701, 0.554, 7.411], [5.988, 5.991, 8.405], [3.509, 1.893, 8.359], [7.863, 7.572, 11.243], [5.521, 8.492, 10.225], [5.091, 2.692, 10.54], [0.524, 9.231, 5.236], [6.688, 8.617, 11.323], [1.77, 8.955, 11.693], [1.703, 5.45, 12.56], [8.339, 3.732, 8.182], [0.425, 6.34, 12.856], [3.242, 3.494, 8.369], [4.696, 9.592, 6.925], [5.389, 7.23, 6.156], [7.774, 2.646, 5.806], [4.857, 0.524, 6.224], [4.173, 8.086, 6.833], [7.945, 5.275, 10.172], [3.883, 7.493, 8.327], [3.593, 0.827, 5.24], [7.037, 4.644, 9.009], [9.788, 0.741, 12.215], [8.862, 6.415, 10.811], [1.544, 5.079, 7.194], [6.196, 0.616, 5.326], [1.728, 9.992, 13.1], [6.244, 1.885, 11.234], [9.985, 7.173, 9.91], [0.556, 6.672, 5.468], [9.19, 0.377, 9.609], [4.24, 3.642, 11.548], [10.387, 0.167, 5.593], [2.803, 8.039, 5.972], [2.924, 4.26, 6.964], [8.752, 0.211, 15.729], [10.269, 0.291, 7.204], [4.972, 3.02, 20.537], [8.447, 1.31, 21.018], [6.025, 4.772, 21.968], [5.597, 7.762, 17.836], [1.751, 6.518, 22.944], [4.888, 6.527, 20.573], [5.599, 1.151, 18.09], [2.478, 4.358, 16.158], [3.652, 7.738, 16.978], [3.888, 1.34, 17.141], [6.672, 0.83, 13.571], [8.501, 8.269, 20.751], [9.436, 1.269, 22.722], [7.326, 10.358, 19.442], [2.564, 8.189, 18.878], [6.024, 1.271, 21.975], [8.222, 3.019, 23.069], [3.08, 8.27, 22.906], [6.913, 6.524, 21.349], [0.244, 1.408, 19.283], [7.234, 6.218, 19.381], [1.751, 10.015, 22.948], [3.96, 8.255, 21.082], [6.914, 3.02, 21.35], [1.572, 2.993, 19.289], [8.22, 6.514, 23.065], [4.326, 9.723, 17.118], [0.233, 4.521, 19.189], [8.157, 8.33, 18.143], [2.435, 9.933, 21.045], [9.438, 4.77, 22.709], [2.498, 1.369, 15.064], [5.644, 4.678, 15.692], [3.076, 1.268, 22.895], [-0.001, 3.012, 22.006], [3.722, 7.351, 13.312], [6.914, 10.022, 21.353], [8.521, 4.862, 20.963], [2.395, 6.654, 21.055], [8.219, 10.016, 23.075], [-0.002, 6.517, 22.009], [-0.002, 10.015, 22.017], [6.023, 8.271, 21.976], [0.711, 4.765, 23.782], [4.028, 4.746, 21.084], [4.057, 1.257, 21.068], [6.36, 9.85, 17.631], [8.684, 4.883, 18.692], [3.664, 5.291, 12.37], [2.226, 2.86, 17.476], [9.436, 8.27, 22.718], [1.496, 6.241, 19.156], [3.078, 4.771, 22.894], [1.844, 10.567, 17.208], [3.011, 1.206, 19.239], [9.915, 6.871, 19.238], [7.656, 3.157, 19.41], [2.008, 6.09, 17.276], [1.556, 10.037, 15.276], [4.92, 9.963, 20.54], [0.71, 1.27, 23.791], [8.702, 1.487, 18.951], [5.599, 7.857, 15.095], [5.525, 5.796, 13.622], [2.466, 8.385, 15.556], [1.75, 3.017, 22.942], [0.709, 8.264, 23.789], [6.804, 5.275, 17.173], [1.593, 10.158, 19.09], [0.592, 3.661, 15.605], [4.367, 3.394, 16.514], [2.517, 2.926, 21.122], [10.451, 6.307, 14.48], [6.024, 8.25, 12.797], [0.769, 7.839, 12.311], [9.158, 8.217, 19.243], [9.045, 1.764, 15.192], [7.476, 9.626, 15.583], [8.368, 0.481, 17.284], [5.227, 1.011, 15.536], [2.845, 4.742, 19.408], [6.752, 0.818, 12.059], [5.613, 1.675, 14.237], [6.495, 6.545, 18.065], [9.193, 5.954, 15.372], [6.09, 3.118, 14.432], [7.186, 8.182, 15.149], [1.231, 10.249, 10.834], [5.169, 7.328, 13.716], [10.095, 9.898, 15.386], [10.215, 9.319, 19.229], [8.905, 0.208, 11.038], [9.127, 3.166, 17.411], [4.333, 1.656, 13.308]]}, "run_times": ["melt and quench of 2 cells with the learned potential PET-MAD, 64 runs (166 atoms): 2,256 to 5,092 s each on 4 vCPUs (AMD EPYC, Intel Xeon).", "r²SCAN relaxation, 126 runs (166 atoms): 120 to 810 s each on 16 vCPUs (AMD EPYC, Intel Xeon).", "HSE06 single point, 4 runs (166 atoms): 592 to 668 s each on 16 vCPUs (AMD EPYC, Intel Xeon)."]}